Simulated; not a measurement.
{"material": "amorphous Al₀.₉Y₀.₁O₁.₅ on 4H-SiC", "family": "amorphous insulators on GaN and silicon carbide", "design": {"channel": "4H-SiC", "host": "Al", "guest": "Y", "share": 0.1, "nitrogen": 0}, "what": "one cell of amorphous Al₀.₉Y₀.₁O₁.₅", "formula": "Al43Y5O72", "method": "Quenched from the melt with the learned potential PET-MAD, which also gave the vibrations, and relaxed with its cell in r²SCAN (our DFT code). The gap with vibrations is from one snapshot, so its difference from the gap at rest is noisy. A gap is at Γ. It passes over one filled level for every 20 anions, and up to as many empty ones that are spread over fewer than ten atoms. Our DFT code is version 0.2.0, and VASP is version 6.6.1, in our patched build r10. PET-MAD gives forces in two ways, as the gradient of its energy and by a quicker direct prediction, which needn't agree with it. This cell was quenched with the gradient, and the glasses in the method's own check against measurements with the direct forces. The optical permittivity is from r²SCAN in VASP.", "check_against_measurements": {"summary": "Barriers for holes were compared with 18 photoemission values from three groups, mostly of simple oxides on GaN. A change of insulator within one group's values was 0.63 eV off, against 1.03 eV for predicting no change, but among the metal oxides alone it was hardly better than predicting no change. Barriers for electrons failed the same check (1.6 eV off, no better than no change), and oxynitrides, the interface's own dipole and the other properties are unchecked.", "properties": {"barrier for holes": {"bar": "missed, with an error in a change of 0.63 eV, where 0.5 was allowed and predicting no change gives 1.03", "least_change_taken_as_resolved": "0.65 eV"}}, "failed": {"barrier for electrons": "an error in a change of 1.63 eV, against a bar of 0.50 and 1.60 for predicting no change"}}, "known_limit": "Against 12 measured cases on GaN and SiC, ten of this method's conduction edges were within about 0.8 eV, as often high as low. MgO's was about 3 eV too low, and that of an oxide of Al and Ti 1.5 eV too high. So a change in the barrier for electrons between insulators was no better than predicting none.", "caveats": ["By our own rule, a cell is partly crystallised if its cations' strongest Bragg peak is over half a perfect crystal's. Glassy ones have 0.15 to 0.4 of it, and some lie between.", "The hybrid's gaps of these glasses can miss those of real films by about 2 eV either way. Silica's is 9.9 eV against a measured 8.9 (Afanas'ev and Stesmans, 2000), and MgO's barriers on GaN are 2.3 eV for holes and 0.1 for electrons, against a measured 1.2 and 2.8 (Supardan and colleagues, 2019)."], "quench_ps": 13.8, "partly_crystallised": false, "density_g_cm3": 3.144, "optical_permittivity_zz": 2.75, "gap_ev": {"r2scan": 4.486, "hse06": 5.551, "dielectric_dependent_pbe0": 7.422, "dielectric_dependent_pbe0_with_vibrations": 7.051}, "cations": {"Al": {"anions_around": 4.279, "median_bond_angstrom": 1.786}, "Y": {"anions_around": 6.6, "median_bond_angstrom": 2.327}}, "largest_force_left_ev_angstrom": 0.022, "structure_from_learned_potential": {"lattice_angstrom": [[11.332, 0.0, 0.0], [0.0, 11.332, 0.0], [0.0, 0.0, 11.332]], "sites_fractional": [["Al", 0.8017, 0.6657, 0.5183], ["O", 0.4542, 0.2145, 0.0644], ["Al", 0.8687, 0.8549, 0.3435], ["O", 0.6306, 0.029, 0.1156], ["O", 0.6087, 0.6205, 0.2996], ["O", 0.2879, 0.8409, 0.6115], ["O", 0.8087, 0.4182, 0.3855], ["Al", 0.0185, 0.2792, 0.0758], ["O", 0.2427, 0.4035, 0.6403], ["Al", 0.6125, 0.7621, 0.2384], ["O", 0.1472, 0.7964, 0.8357], ["Y", 0.0652, 0.5088, 0.6398], ["O", 0.0995, 0.1895, 0.7777], ["O", 0.6934, 0.5039, 0.9751], ["Al", 0.9757, 0.2128, 0.6971], ["O", 0.9083, 0.8948, 0.7767], ["O", 0.8319, 0.6942, 0.3676], ["O", 0.7283, 0.8724, 0.2534], ["O", 0.7097, 0.0265, 0.6925], ["O", 0.6533, 0.6438, 0.5426], ["O", 0.0303, 0.1199, 0.3958], ["O", 0.2119, 0.4999, 0.1565], ["O", 0.5128, 0.0675, 0.8641], ["O", 0.696, 0.9349, 0.9182], ["O", 0.1697, 0.3559, 0.4026], ["Al", 0.5659, 0.1209, 0.0081], ["Al", 0.7288, 0.2994, 0.3186], ["O", 0.5851, 0.2393, 0.6977], ["Al", 0.3212, 0.4743, 0.763], ["Al", 0.5427, 0.579, 0.4445], ["Al", 0.8987, 0.9384, 0.6122], ["Y", 0.5221, 0.3823, 0.9574], ["Al", 0.8142, 0.2209, 0.9282], ["O", 0.1581, 0.5154, 0.8206], ["O", 0.433, 0.6667, 0.5045], ["O", 0.3368, 0.4862, 0.9337], ["Al", 0.4562, 0.1698, 0.756], ["Al", 0.1268, 0.0189, 0.4734], ["O", 0.8991, 0.5483, 0.5416], ["O", 0.3503, 0.2643, 0.8189], ["O", 0.7422, 0.4224, 0.6688], ["Al", 0.7865, 0.4445, 0.0834], ["Al", 0.3039, 0.6872, 0.5784], ["O", 0.1003, 0.6136, 0.0106], ["Al", 0.1664, 0.8868, 0.7114], ["O", 0.0373, 0.336, 0.2186], ["O", 0.9236, 0.0966, 0.6064], ["O", 0.5147, 0.6649, 0.9024], ["Al", 0.2084, 0.2151, 0.8779], ["O", 0.9716, 0.6406, 0.7721], ["Al", 0.3863, 0.9297, 0.6926], ["O", 0.1726, 0.7319, 0.26], ["O", 0.4923, 0.8462, 0.2793], ["O", 0.431, 0.0679, 0.6372], ["Al", 0.3678, 0.9395, 0.289], ["Al", 0.3755, 0.1139, 0.4998], ["Al", 0.5962, 0.3924, 0.6649], ["Al", 0.0996, 0.8774, 0.26], ["Al", 0.8598, 0.7426, 0.7549], ["Al", 0.1934, 0.6545, 0.1305], ["O", 0.653, 0.7509, 0.0822], ["O", 0.6631, 0.2325, 0.9574], ["Al", 0.6131, 0.9634, 0.7926], ["Al", 0.5618, 0.4935, 0.2197], ["Al", 0.2362, 0.2996, 0.526], ["O", 0.213, 0.9496, 0.3508], ["O", 0.4888, 0.5238, 0.092], ["O", 0.8326, 0.9644, 0.4575], ["O", 0.847, 0.784, 0.6052], ["O", 0.3881, 0.2664, 0.4987], ["O", 0.9537, 0.9425, 0.2445], ["O", 0.0702, 0.9322, 0.5972], ["O", 0.3573, 0.9904, 0.1427], ["O", 0.0317, 0.1382, 0.1388], ["O", 0.3417, 0.6235, 0.7141], ["O", 0.2419, 0.1112, 0.9857], ["O", 0.1114, 0.9078, 0.1003], ["O", 0.0211, 0.8157, 0.395], ["Y", 0.628, 0.0439, 0.3099], ["Al", 0.9751, 0.9976, 0.1002], ["O", 0.7767, 0.235, 0.524], ["Al", 0.7177, 0.8972, 0.0807], ["Al", 0.8363, 0.3961, 0.5488], ["Al", 0.1836, 0.4739, 0.9844], ["O", 0.4632, 0.4617, 0.3314], ["O", 0.8793, 0.3287, 0.0219], ["Y", 0.5413, 0.6643, 0.706], ["Al", 0.8752, 0.1219, 0.4469], ["O", 0.3109, 0.7205, 0.0519], ["O", 0.2745, 0.9729, 0.7897], ["O", 0.6767, 0.3862, 0.1881], ["O", 0.8376, 0.224, 0.7766], ["O", 0.1363, 0.3255, 0.9809], ["O", 0.2223, 0.1316, 0.5276], ["O", 0.8962, 0.0923, 0.9638], ["O", 0.1666, 0.6429, 0.524], ["O", 0.2479, 0.1943, 0.2382], ["Al", 0.0936, 0.6561, 0.8622], ["Al", 0.322, 0.1424, 0.1166], ["O", 0.0375, 0.5529, 0.3354], ["O", 0.8708, 0.8902, 0.039], ["Al", 0.408, 0.6156, 0.9979], ["O", 0.5524, 0.437, 0.5244], ["Al", 0.0973, 0.6835, 0.3933], ["O", 0.7264, 0.7044, 0.8199], ["Al", 0.8793, 0.5481, 0.3161], ["Al", 0.849, 0.9596, 0.9002], ["Al", 0.7326, 0.1776, 0.6659], ["Al", 0.0994, 0.1977, 0.2754], ["O", 0.9777, 0.34, 0.6072], ["O", 0.5159, 0.8588, 0.7317], ["O", 0.4949, 0.4555, 0.7652], ["O", 0.7971, 0.1595, 0.3092], ["O", 0.4405, 0.0382, 0.3871], ["Al", 0.6614, 0.6561, 0.9537], ["Y", 0.2589, 0.9138, 0.9821], ["O", 0.8626, 0.5422, 0.1661], ["Al", 0.492, 0.3409, 0.419], ["Al", 0.1324, 0.4398, 0.2802], ["O", 0.5879, 0.2408, 0.355]]}, "structure_after_r2scan": {"lattice_angstrom": [[11.457, 0.16, 0.193], [0.16, 11.29, 0.041], [0.193, 0.041, 11.261]], "sites_fractional": [["Al", 0.7951, 0.6622, 0.5241], ["O", 0.457, 0.2161, 0.0596], ["Al", 0.8621, 0.8526, 0.3461], ["O", 0.6324, 0.0304, 0.1207], ["O", 0.6137, 0.6174, 0.2984], ["O", 0.3089, 0.8318, 0.6202], ["O", 0.8147, 0.4217, 0.3864], ["Al", 0.017, 0.2825, 0.0774], ["O", 0.242, 0.4034, 0.6429], ["Al", 0.6061, 0.7604, 0.2376], ["O", 0.147, 0.8019, 0.8392], ["Y", 0.0646, 0.5034, 0.6442], ["O", 0.0986, 0.1836, 0.7792], ["O", 0.6923, 0.5042, 0.9762], ["Al", 0.9812, 0.196, 0.6903], ["O", 0.8957, 0.8982, 0.7707], ["O", 0.8293, 0.692, 0.3727], ["O", 0.7225, 0.8659, 0.2547], ["O", 0.7135, 0.0347, 0.6806], ["O", 0.6492, 0.6346, 0.5476], ["O", 0.0346, 0.1179, 0.3902], ["O", 0.2058, 0.502, 0.155], ["O", 0.5161, 0.0723, 0.862], ["O", 0.6986, 0.9465, 0.9187], ["O", 0.1754, 0.3784, 0.4099], ["Al", 0.5719, 0.1191, 0.0066], ["Al", 0.7373, 0.3016, 0.3226], ["O", 0.5765, 0.237, 0.6953], ["Al", 0.3172, 0.4681, 0.767], ["Al", 0.5453, 0.5754, 0.4437], ["Al", 0.8449, 0.9517, 0.6171], ["Y", 0.5244, 0.3816, 0.9571], ["Al", 0.8197, 0.2171, 0.9296], ["O", 0.1558, 0.5155, 0.8241], ["O", 0.4321, 0.6569, 0.5067], ["O", 0.3346, 0.4864, 0.9367], ["Al", 0.4494, 0.1696, 0.7548], ["Al", 0.1333, 0.0253, 0.4767], ["O", 0.889, 0.5442, 0.5624], ["O", 0.3431, 0.2704, 0.8143], ["O", 0.7397, 0.3807, 0.6698], ["Al", 0.7873, 0.446, 0.0813], ["Al", 0.3014, 0.6806, 0.5793], ["O", 0.0975, 0.6208, 0.0119], ["Al", 0.1825, 0.8884, 0.7145], ["O", 0.0394, 0.3347, 0.2224], ["O", 0.9312, 0.0827, 0.5944], ["O", 0.5115, 0.665, 0.9039], ["Al", 0.2041, 0.2175, 0.8765], ["O", 0.9754, 0.6479, 0.7704], ["Al", 0.398, 0.9289, 0.6921], ["O", 0.1658, 0.732, 0.2644], ["O", 0.4776, 0.8304, 0.2781], ["O", 0.4291, 0.0697, 0.6336], ["Al", 0.3688, 0.9408, 0.2861], ["Al", 0.377, 0.1164, 0.4952], ["Al", 0.5909, 0.3895, 0.6631], ["Al", 0.095, 0.8803, 0.2663], ["Al", 0.8581, 0.7449, 0.7523], ["Al", 0.1862, 0.6591, 0.1312], ["O", 0.6492, 0.7533, 0.0794], ["O", 0.6686, 0.2308, 0.9562], ["Al", 0.62, 0.9697, 0.7902], ["Al", 0.564, 0.4944, 0.2178], ["Al", 0.2403, 0.3064, 0.523], ["O", 0.2129, 0.9509, 0.3479], ["O", 0.4869, 0.5216, 0.093], ["O", 0.8087, 0.9706, 0.4514], ["O", 0.8269, 0.7894, 0.6043], ["O", 0.3914, 0.2691, 0.4969], ["O", 0.9458, 0.9434, 0.2469], ["O", 0.1044, 0.9377, 0.5987], ["O", 0.3607, 0.9918, 0.1382], ["O", 0.0322, 0.1378, 0.1346], ["O", 0.3369, 0.6172, 0.717], ["O", 0.2456, 0.1155, 0.9844], ["O", 0.1094, 0.9083, 0.1041], ["O", 0.0114, 0.8175, 0.4007], ["Y", 0.6411, 0.0485, 0.3168], ["Al", 0.9719, 0.9971, 0.1011], ["O", 0.7873, 0.2318, 0.5151], ["Al", 0.7173, 0.8958, 0.0837], ["Al", 0.8436, 0.3901, 0.5478], ["Al", 0.1806, 0.4773, 0.9875], ["O", 0.4666, 0.4632, 0.3324], ["O", 0.88, 0.3273, 0.02], ["Y", 0.5287, 0.6666, 0.7054], ["Al", 0.8802, 0.1177, 0.4376], ["O", 0.3061, 0.7211, 0.0532], ["O", 0.2879, 0.9698, 0.7948], ["O", 0.6826, 0.3882, 0.1915], ["O", 0.8445, 0.2055, 0.7765], ["O", 0.1323, 0.3296, 0.9802], ["O", 0.2247, 0.1424, 0.5188], ["O", 0.8998, 0.0873, 0.97], ["O", 0.1632, 0.6448, 0.5286], ["O", 0.248, 0.1973, 0.2344], ["Al", 0.093, 0.6619, 0.862], ["Al", 0.3258, 0.1446, 0.1116], ["O", 0.0306, 0.5564, 0.3382], ["O", 0.8699, 0.8853, 0.0412], ["Al", 0.4039, 0.6136, 0.0001], ["O", 0.5605, 0.4322, 0.5206], ["Al", 0.0911, 0.6843, 0.3992], ["O", 0.7273, 0.7043, 0.8207], ["Al", 0.8779, 0.5507, 0.3097], ["Al", 0.8519, 0.9583, 0.904], ["Al", 0.7326, 0.2014, 0.6664], ["Al", 0.1005, 0.1897, 0.2655], ["O", 0.9809, 0.3316, 0.6074], ["O", 0.5308, 0.8642, 0.729], ["O", 0.4965, 0.4573, 0.7668], ["O", 0.8069, 0.1623, 0.3], ["O", 0.4442, 0.0393, 0.38], ["Al", 0.657, 0.657, 0.9517], ["Y", 0.2604, 0.9154, 0.9859], ["O", 0.8649, 0.5417, 0.1598], ["Al", 0.4965, 0.3409, 0.4178], ["Al", 0.1291, 0.4415, 0.2814], ["O", 0.5979, 0.241, 0.3584]]}, "run_times": ["r²SCAN and HSE06 on the channel's crystal in our DFT code (8 atoms): 8 s on 16 vCPUs (Intel Xeon).", "melt and quench of the insulator on the channel with PET-MAD, 10 runs (290 atoms): 771 to 1,997 s each on 16 vCPUs (AMD EPYC, Intel Xeon).", "r²SCAN relaxation of the stack in our DFT code, 10 runs (386 atoms): 148 to 432 s each on 16 vCPUs (AMD EPYC, Intel Xeon).", "melt, quench and vibrations of the glass with PET-MAD, on its energy's gradient, 6 runs (120 atoms): 4,502 to 6,477 s each on 4 vCPUs (AMD EPYC).", "r²SCAN relaxation of the glass in our DFT code, 6 runs (120 atoms): 83 to 500 s each on 16 vCPUs (AMD EPYC, Intel Xeon).", "levels of the glass in our DFT code, once with HSE06 and twice with dielectric-dependent PBE0, 6 runs (120 atoms): 126 to 377 s each on 16 vCPUs (AMD EPYC, Intel Xeon)."]}